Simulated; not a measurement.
{"formula": "Sc3AlC4", "space_group": "Immm", "property": "electric field gradients and quadrupole couplings", "method": {"name": "r²SCAN", "program": "dft", "known_error": "In our tests on 74 crystals, 83 quadrupole couplings of various elements lay typically 10% from the measured ones, and within 25% four times in five, though small ones can be far off."}, "notes": ["The gradients are for atoms at rest. Vzz is the tensor's principal value of largest size. A coupling is the size of eQVzz/h, for the isotope's tabulated quadrupole moment Q (Stone, IAEA, INDC(NDS)-0833, 2021). A site's number counts its element's sites in the structure's order."], "caution": "Some of these results are doubtful; see the notes after them.", "structure": {"cell": {"a": 3.456, "b": 4.438, "c": 12.057}, "sites": [["Sc", "2a", 0, 0, 0], ["Sc", "4j", 0.5, 0, 0.3107], ["Al", "2c", 0.5, 0.5, 0], ["C", "8l", 0, 0.3362, 0.3731]], "relaxed_in": "r²SCAN", "starting_structure": "a calculated one, made by putting other elements into a structure from the Materials Project or the Crystallography Open Database and relaxing it with the learned potential PET-OMat"}, "values": {"sites": {"Sc1": {"Vzz_1e21_V_per_m2": -2.36, "asymmetry": 0.58, "isotope": "45Sc", "quadrupole_coupling_size_MHz": 12.6, "highest_NQR_line_MHz": 2.6}, "Sc2": {"Vzz_1e21_V_per_m2": 1.8, "asymmetry": 0.36, "isotope": "45Sc", "quadrupole_coupling_size_MHz": 9.57, "highest_NQR_line_MHz": 2.02}, "Al": {"Vzz_1e21_V_per_m2": 0.75, "asymmetry": 0.92, "Vzz_axis": "along c", "isotope": "27Al", "quadrupole_coupling_size_MHz": 2.65, "highest_NQR_line_MHz": 0.71}, "C": {"Vzz_1e21_V_per_m2": -0.8, "asymmetry": 0.07}}}, "ground_state": {"method": "r²SCAN", "program": "dft", "energy_above_hull_meV_per_atom": 13, "magnetic_order": "none"}, "notes_on_the_results": {"notes": ["By Löwdin's projections, Al's p orbital along the axis of Vzz holds 0.60 electrons, and the two across it 0.73 each on average. These counts move charge from anions to cations, so they compare only between sites with like neighbours, and to about 0.03 electron. In our tests an imbalance of under 0.2 electron followed the gradient poorly.", "At Sc1, Sc2 and C, a coarser mesh of k-points may change the gradient by up to a quarter, or by 0.04 × 10²¹ V/m² where it is small.", "Where the asymmetry is near 1, Vzz's sign and axis say little."]}, "run_times": {"this_property": ["r²SCAN single point with electric field gradients, 2 runs (8 atoms): 7 s (1,944 k-points) and 12 s (4,608 k-points) on 16 vCPUs (AMD EPYC).", "r²SCAN single point (8 atoms, 960 k-points): 16 s on 4 vCPUs (AMD EPYC).", "Together these used 6.1 vCPU-minutes."]}}